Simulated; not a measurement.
{"series": "The cleavage of hcp Hf", "what_changes": "the plane", "about": "These values are gathered from the members' own records, and the series may have further members that aren't given here. A pair of members is compared in the methods that have both. The methods disagree on it if two put it in opposite orders, each by more than any stated margin, and it's otherwise too close to tell if one is within that margin. Signs are counted likewise. A percentage is null where the mean size is within the margin. Agreement between methods doesn't show that they're right.", "quantities": [{"quantity": "the lowest relaxed work of separation, in J/m²", "methods_and_checks": ["The work of separation is the energy to part the crystal at a cut, per unit area, and so is the sum of the two new faces' energies. The rigid one moves the two sides apart with no atom relaxed, and the traction is its slope with the opening. r²SCAN relaxed a member in VASP 6.6.1 (a patched build), and any other functional is a single point on its structures, strained to its own lattice but for HSE06 and r²SCAN+rVV10. The main method missed its check against published measurements, most of them taken from abstracts or at second hand: Griffith's toughness was off by 64% (1.3 MPa√m) at the median of 12 measured planes of metallic crystals, and too low in 9, as plastic flow adds to the real one, and the order was right in 60% of the pairs whose measurements differ by over 30%. The plane of lowest toughness was one that is seen to cleave most readily in 36 of 47 crystals."], "members": [{"member": "(0 0 0 1)", "note": "From either of two starts, a single point for PBEsol's value kept under half the moments of the state that it repeats, so it may be another magnetic state's. From either of two starts, a single point for RPBE's value kept under half the moments of the state that it repeats, so it may be another magnetic state's. r²SCAN gave the host's atoms at the faces moments of up to 0.47 μB, though the crystal isn't a magnet. It tends to overstate metals' magnetism.", "r2SCAN": 3.86, "PBEsol": 3.81, "RPBE": 3.27, "r2SCAN+rVV10": 4.28}, {"member": "(1 0 -1 0)", "note": "From either of two starts, a single point for PBEsol's value kept under half the moments of the state that it repeats, so it may be another magnetic state's. From either of two starts, a single point for RPBE's value kept under half the moments of the state that it repeats, so it may be another magnetic state's. r²SCAN gave the host's atoms at the faces moments of up to 0.26 μB, though the crystal isn't a magnet. It tends to overstate metals' magnetism.", "r2SCAN": 4.1, "PBEsol": 4.08, "RPBE": 3.51, "r2SCAN+rVV10": 4.52}, {"member": "(1 0 -1 1)", "note": "From either of two starts, a single point for PBEsol's value kept under half the moments of the state that it repeats, so it may be another magnetic state's. From either of two starts, a single point for RPBE's value kept under half the moments of the state that it repeats, so it may be another magnetic state's. r²SCAN gave the host's atoms at the faces moments of up to 0.24 μB, though the crystal isn't a magnet. It tends to overstate metals' magnetism.", "r2SCAN": 3.94, "PBEsol": 3.91, "RPBE": 3.34, "r2SCAN+rVV10": 4.36}, {"member": "(1 1 -2 0)", "note": "From either of two starts, a single point for PBEsol's value kept under half the moments of the state that it repeats, so it may be another magnetic state's. From either of two starts, a single point for RPBE's value kept under half the moments of the state that it repeats, so it may be another magnetic state's. r²SCAN gave the host's atoms at the faces moments of up to 0.29 μB, though the crystal isn't a magnet. It tends to overstate metals' magnetism.", "r2SCAN": 4.03, "PBEsol": 4.06, "RPBE": 3.45, "r2SCAN+rVV10": 4.45}], "agreement": {"margin": 0.03, "all methods": {"on_each_member's_sign": {"agree": 4, "disagree": 0}, "on_each_pair's_order": {"agree": 5, "disagree": 0, "too_close_to_tell": 1}}, "PBEsol against r2SCAN": {"on_each_member's_sign": {"agree": 4, "disagree": 0}, "on_each_pair's_order": {"agree": 5, "disagree": 0, "too_close_to_tell": 1}, "mean_difference": -0.0175, "mean_absolute_difference_as_percent_of_the_mean_size": 0.8, "mean_absolute_difference_in_changes_between_members_as_percent_of_their_mean_size": 30.9}, "RPBE against r2SCAN": {"on_each_member's_sign": {"agree": 4, "disagree": 0}, "on_each_pair's_order": {"agree": 6, "disagree": 0}, "mean_difference": -0.59, "mean_absolute_difference_as_percent_of_the_mean_size": 14.8, "mean_absolute_difference_in_changes_between_members_as_percent_of_their_mean_size": 7.4}, "r2SCAN+rVV10 against r2SCAN": {"on_each_member's_sign": {"agree": 4, "disagree": 0}, "on_each_pair's_order": {"agree": 6, "disagree": 0}, "mean_difference": 0.42, "mean_absolute_difference_as_percent_of_the_mean_size": 10.5, "mean_absolute_difference_in_changes_between_members_as_percent_of_their_mean_size": 0.0}}}, {"quantity": "the rigid work of separation, in J/m²", "methods_and_checks": ["The work of separation is the energy to part the crystal at a cut, per unit area, and so is the sum of the two new faces' energies. The rigid one moves the two sides apart with no atom relaxed, and the traction is its slope with the opening. r²SCAN relaxed a member in VASP 6.6.1 (a patched build), and any other functional is a single point on its structures, strained to its own lattice but for HSE06 and r²SCAN+rVV10. The main method missed its check against published measurements, most of them taken from abstracts or at second hand: Griffith's toughness was off by 64% (1.3 MPa√m) at the median of 12 measured planes of metallic crystals, and too low in 9, as plastic flow adds to the real one, and the order was right in 60% of the pairs whose measurements differ by over 30%. The plane of lowest toughness was one that is seen to cleave most readily in 36 of 47 crystals."], "members": [{"member": "(0 0 0 1)", "note": "From either of two starts, a single point for PBEsol's value kept under half the moments of the state that it repeats, so it may be another magnetic state's. From either of two starts, a single point for RPBE's value kept under half the moments of the state that it repeats, so it may be another magnetic state's. r²SCAN gave the host's atoms at the faces moments of up to 0.47 μB, though the crystal isn't a magnet. It tends to overstate metals' magnetism.", "r2SCAN": 4.05, "PBEsol": 4.05, "RPBE": 3.49, "r2SCAN+rVV10": 4.47}, {"member": "(1 0 -1 0)", "note": "From either of two starts, a single point for PBEsol's value kept under half the moments of the state that it repeats, so it may be another magnetic state's. From either of two starts, a single point for RPBE's value kept under half the moments of the state that it repeats, so it may be another magnetic state's. r²SCAN gave the host's atoms at the faces moments of up to 0.26 μB, though the crystal isn't a magnet. It tends to overstate metals' magnetism.", "r2SCAN": 4.15, "PBEsol": 4.15, "RPBE": 3.56, "r2SCAN+rVV10": 4.58}, {"member": "(1 0 -1 1)", "note": "From either of two starts, a single point for PBEsol's value kept under half the moments of the state that it repeats, so it may be another magnetic state's. From either of two starts, a single point for RPBE's value kept under half the moments of the state that it repeats, so it may be another magnetic state's. r²SCAN gave the host's atoms at the faces moments of up to 0.24 μB, though the crystal isn't a magnet. It tends to overstate metals' magnetism.", "r2SCAN": 4.06, "PBEsol": 4.04, "RPBE": 3.46, "r2SCAN+rVV10": 4.48}, {"member": "(1 1 -2 0)", "note": "From either of two starts, a single point for PBEsol's value kept under half the moments of the state that it repeats, so it may be another magnetic state's. From either of two starts, a single point for RPBE's value kept under half the moments of the state that it repeats, so it may be another magnetic state's. r²SCAN gave the host's atoms at the faces moments of up to 0.29 μB, though the crystal isn't a magnet. It tends to overstate metals' magnetism.", "r2SCAN": 4.35, "PBEsol": 4.35, "RPBE": 3.72, "r2SCAN+rVV10": 4.78}], "agreement": {"margin": 0.03, "all methods": {"on_each_member's_sign": {"agree": 4, "disagree": 0}, "on_each_pair's_order": {"agree": 5, "disagree": 0, "too_close_to_tell": 1}}, "PBEsol against r2SCAN": {"on_each_member's_sign": {"agree": 4, "disagree": 0}, "on_each_pair's_order": {"agree": 5, "disagree": 0, "too_close_to_tell": 1}, "mean_difference": -0.005, "mean_absolute_difference_as_percent_of_the_mean_size": 0.1, "mean_absolute_difference_in_changes_between_members_as_percent_of_their_mean_size": 6.1}, "RPBE against r2SCAN": {"on_each_member's_sign": {"agree": 4, "disagree": 0}, "on_each_pair's_order": {"agree": 5, "disagree": 0, "too_close_to_tell": 1}, "mean_difference": -0.595, "mean_absolute_difference_as_percent_of_the_mean_size": 14.3, "mean_absolute_difference_in_changes_between_members_as_percent_of_their_mean_size": 22.2}, "r2SCAN+rVV10 against r2SCAN": {"on_each_member's_sign": {"agree": 4, "disagree": 0}, "on_each_pair's_order": {"agree": 5, "disagree": 0, "too_close_to_tell": 1}, "mean_difference": 0.425, "mean_absolute_difference_as_percent_of_the_mean_size": 10.2, "mean_absolute_difference_in_changes_between_members_as_percent_of_their_mean_size": 4.0}}}, {"quantity": "the peak of the rigid traction, in GPa", "methods_and_checks": ["The work of separation is the energy to part the crystal at a cut, per unit area, and so is the sum of the two new faces' energies. The rigid one moves the two sides apart with no atom relaxed, and the traction is its slope with the opening. r²SCAN relaxed a member in VASP 6.6.1 (a patched build), and any other functional is a single point on its structures, strained to its own lattice but for HSE06 and r²SCAN+rVV10. The main method missed its check against published measurements, most of them taken from abstracts or at second hand: Griffith's toughness was off by 64% (1.3 MPa√m) at the median of 12 measured planes of metallic crystals, and too low in 9, as plastic flow adds to the real one, and the order was right in 60% of the pairs whose measurements differ by over 30%. The plane of lowest toughness was one that is seen to cleave most readily in 36 of 47 crystals."], "members": [{"member": "(0 0 0 1)", "note": "From either of two starts, a single point for PBEsol's value kept under half the moments of the state that it repeats, so it may be another magnetic state's. From either of two starts, a single point for RPBE's value kept under half the moments of the state that it repeats, so it may be another magnetic state's. r²SCAN gave the host's atoms at the faces moments of up to 0.47 μB, though the crystal isn't a magnet. It tends to overstate metals' magnetism.", "r2SCAN": 21.5, "PBEsol": 20.5, "RPBE": 18.1, "r2SCAN+rVV10": 22.5}, {"member": "(1 0 -1 0)", "note": "From either of two starts, a single point for PBEsol's value kept under half the moments of the state that it repeats, so it may be another magnetic state's. From either of two starts, a single point for RPBE's value kept under half the moments of the state that it repeats, so it may be another magnetic state's. r²SCAN gave the host's atoms at the faces moments of up to 0.26 μB, though the crystal isn't a magnet. It tends to overstate metals' magnetism.", "r2SCAN": 21.3, "PBEsol": 20.5, "RPBE": 18.1, "r2SCAN+rVV10": 22.4}, {"member": "(1 0 -1 1)", "note": "From either of two starts, a single point for PBEsol's value kept under half the moments of the state that it repeats, so it may be another magnetic state's. From either of two starts, a single point for RPBE's value kept under half the moments of the state that it repeats, so it may be another magnetic state's. r²SCAN gave the host's atoms at the faces moments of up to 0.24 μB, though the crystal isn't a magnet. It tends to overstate metals' magnetism.", "r2SCAN": 18.3, "PBEsol": 17.2, "RPBE": 15.5, "r2SCAN+rVV10": 19.3}, {"member": "(1 1 -2 0)", "note": "From either of two starts, a single point for PBEsol's value kept under half the moments of the state that it repeats, so it may be another magnetic state's. From either of two starts, a single point for RPBE's value kept under half the moments of the state that it repeats, so it may be another magnetic state's. r²SCAN gave the host's atoms at the faces moments of up to 0.29 μB, though the crystal isn't a magnet. It tends to overstate metals' magnetism.", "r2SCAN": 20.5, "PBEsol": 20.0, "RPBE": 17.5, "r2SCAN+rVV10": 21.5}], "agreement": {"margin": 0.3, "all methods": {"on_each_member's_sign": {"agree": 4, "disagree": 0}, "on_each_pair's_order": {"agree": 5, "disagree": 0, "too_close_to_tell": 1}}, "PBEsol against r2SCAN": {"on_each_member's_sign": {"agree": 4, "disagree": 0}, "on_each_pair's_order": {"agree": 5, "disagree": 0, "too_close_to_tell": 1}, "mean_difference": -0.85, "mean_absolute_difference_as_percent_of_the_mean_size": 4.2, "mean_absolute_difference_in_changes_between_members_as_percent_of_their_mean_size": 19.2}, "RPBE against r2SCAN": {"on_each_member's_sign": {"agree": 4, "disagree": 0}, "on_each_pair's_order": {"agree": 5, "disagree": 0, "too_close_to_tell": 1}, "mean_difference": -3.1, "mean_absolute_difference_as_percent_of_the_mean_size": 15.2, "mean_absolute_difference_in_changes_between_members_as_percent_of_their_mean_size": 19.2}, "r2SCAN+rVV10 against r2SCAN": {"on_each_member's_sign": {"agree": 4, "disagree": 0}, "on_each_pair's_order": {"agree": 5, "disagree": 0, "too_close_to_tell": 1}, "mean_difference": 1.02, "mean_absolute_difference_as_percent_of_the_mean_size": 5.0, "mean_absolute_difference_in_changes_between_members_as_percent_of_their_mean_size": 2.9}}}, {"quantity": "Griffith's toughness at its least, in MPa√m", "methods_and_checks": ["The work of separation is the energy to part the crystal at a cut, per unit area, and so is the sum of the two new faces' energies. The rigid one moves the two sides apart with no atom relaxed, and the traction is its slope with the opening. r²SCAN relaxed a member in VASP 6.6.1 (a patched build), and any other functional is a single point on its structures, strained to its own lattice but for HSE06 and r²SCAN+rVV10. The main method missed its check against published measurements, most of them taken from abstracts or at second hand: Griffith's toughness was off by 64% (1.3 MPa√m) at the median of 12 measured planes of metallic crystals, and too low in 9, as plastic flow adds to the real one, and the order was right in 60% of the pairs whose measurements differ by over 30%. The plane of lowest toughness was one that is seen to cleave most readily in 36 of 47 crystals."], "members": [{"member": "(0 0 0 1)", "note": "From either of two starts, a single point for PBEsol's value kept under half the moments of the state that it repeats, so it may be another magnetic state's. From either of two starts, a single point for RPBE's value kept under half the moments of the state that it repeats, so it may be another magnetic state's. r²SCAN gave the host's atoms at the faces moments of up to 0.47 μB, though the crystal isn't a magnet. It tends to overstate metals' magnetism.", "r2SCAN": 0.83}, {"member": "(1 0 -1 0)", "note": "From either of two starts, a single point for PBEsol's value kept under half the moments of the state that it repeats, so it may be another magnetic state's. From either of two starts, a single point for RPBE's value kept under half the moments of the state that it repeats, so it may be another magnetic state's. r²SCAN gave the host's atoms at the faces moments of up to 0.26 μB, though the crystal isn't a magnet. It tends to overstate metals' magnetism.", "r2SCAN": 0.84}, {"member": "(1 0 -1 1)", "note": "From either of two starts, a single point for PBEsol's value kept under half the moments of the state that it repeats, so it may be another magnetic state's. From either of two starts, a single point for RPBE's value kept under half the moments of the state that it repeats, so it may be another magnetic state's. r²SCAN gave the host's atoms at the faces moments of up to 0.24 μB, though the crystal isn't a magnet. It tends to overstate metals' magnetism.", "r2SCAN": 0.82}, {"member": "(1 1 -2 0)", "note": "From either of two starts, a single point for PBEsol's value kept under half the moments of the state that it repeats, so it may be another magnetic state's. From either of two starts, a single point for RPBE's value kept under half the moments of the state that it repeats, so it may be another magnetic state's. r²SCAN gave the host's atoms at the faces moments of up to 0.29 μB, though the crystal isn't a magnet. It tends to overstate metals' magnetism.", "r2SCAN": 0.83}]}]}